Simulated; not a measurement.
{"formula": "Ni7AlAs2", "space_group": "I4/mmm", "property": "optical response and colour of a metal", "method": {"name": "r²SCAN", "program": "dft", "known_error": "In our tests on 21 metals, its reflectance near 633 nm missed the measured one by 4 percentage points in the median, but by 19 to 28 in copper, TiN and AuAl₂, and in an earlier test by 38 in VN."}, "notes": ["The spectrum is that of independent particles, without local fields or spin–orbit coupling. The free electrons' damping isn't calculated, but taken as 0.1 eV. The transitions between bands are smeared by 0.1 eV, and their lifetimes, which would smooth peaks and dips, are left out.", "A reflectance is a flat surface's at normal incidence, and the colour is that of its mirror reflection in daylight. They and ε are means over polarisations. The film is free-standing and has that mean ε, and the sunlight is AM1.5G. The sphere is far smaller than the wavelength, and a value for a range is a mean over photon energy.", "The lowest plasmon is taken as the first energy at which ε₁ rises through zero with an ε₂ under 2, or under 5 if that zero is sharp. The strongest peak of energy loss can lie far higher. Over 8 eV ε₁ often grazes zero, so the plasmon can be many eV wide, and another zero could have counted. Its energy hasn't been tested against measurement."], "values": {"unscreened_plasma_energy_of_free_electrons_eV": 4.33, "least_unscreened_plasma_energy_over_polarisations_eV": 4.08, "polarisation_of_plasmon_and_onset": "along c", "lowest_plasmon_eV": 19.36, "interband_onset_eV": null, "reflectance_percent": {"450 nm": 50, "550 nm": 62, "633 nm": 65, "650 nm": 65}, "permittivity_at_633_nm": {"ε1": -9.6, "ε2": 19}, "interband_ε2": {"0.5 eV": 50, "0.75 eV": 39, "1 eV": 58, "1.25 eV": 44, "1.5 eV": 31, "2 eV": 18, "3 eV": 9.4, "5 eV": 6.2}, "plasmonic_quality_−ε1/ε2_at_633_nm": 0.5, "colour_CIELAB": {"L*": 83, "a*": -2, "b*": 10, "C*": 10}, "sunlight_absorbed_by_an_opaque_piece_percent": 36, "daylight_through_a_10_nm_film_percent": 26, "width_of_hyperbolic_range_eV": 0.0, "absorption_of_a_small_sphere_in_water_um2_per_um3": {"400 to 700 nm": 21, "700 to 1350 nm": 3.7}, "mean_interband_ε2_from_800_to_2500_nm": 45}, "structure": {"cell": {"a": 3.622, "c": 18.718}, "sites": [["Ni", "2a", 0, 0, 0], ["Ni", "4d", 0, 0.5, 0.25], ["Ni", "8g", 0, 0.5, 0.0917], ["Al", "2b", 0, 0, 0.5], ["As", "4e", 0, 0, 0.1696]], "relaxed_in": "r²SCAN", "starting_structure": "a calculated one from the Alexandria database"}, "ground_state": {"method": "r²SCAN", "program": "dft", "energy_above_hull_meV_per_atom": 24, "magnetic_order": "none"}, "notes_on_the_results": {"notes": ["The free electrons' plasma energy is 4.33 eV (4.1 across c and 4.8 along c). The plasmon is given for light polarised along c, where the crystal conducts best. That polarisation's ε₁ first rises through zero at 0.77 eV, but with an ε₂ of 52 that is too damped to count as a plasmon. The lowest zero that is sharp, or has little loss, is the plasmon at 19.36 eV.", "Up to 8 eV, the mean ε₂ of the transitions between bands has a local peak of 58 at 1.0 eV. For light polarised along c, the ε₂ of the transitions between bands is already over 1 at 0.3 eV, the lowest energy that is looked at, so no onset is given. A clear window, in which it stays under 1 just above the plasmon, is looked for only where the plasmon lies under 5 eV.", "At 633 nm, depending on the polarisation, it reflects 63% across c and 68% along c, a contrast of 5 points.", "The absorption of a small sphere of it in water has no strong, clear peak between 0.5 and 5 eV, but rises to 68 μm² per μm³ by 5 eV. The sphere's plasmon needs ε₁ near −3.5 and a small ε₂.", "From 3.93 eV to 5.11 eV, ε₁ is negative for one polarisation and positive for another, and that is the widest of several such stretches. But to count as hyperbolic it has to be larger in size than ε₂ in both, and no such range is 0.05 eV wide. Within that stretch it comes nearest at 4.44 eV, where ε is 1.6 + 7.2i across c and −3.0 + 7.4i along c."]}, "run_times": {"this_property": ["r²SCAN single point with independent-particle optics (10 atoms, 576 k-points, 157 bands, k·p interpolation between the k-points): 2.4 min on 4 vCPUs (AMD EPYC)."]}}